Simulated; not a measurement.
{"material": "a (111) superlattice of perovskite SrTiO₃ and LaScO₃, with 3 and 1 planes of cations in turn, stress-free", "wanted": "its permittivity, soft modes and gap, as a capacitor's dielectric", "series": ["a (111) superlattice of perovskite SrTiO₃ and another oxide, with 3 and 1 planes of cations in turn, stress-free: that oxide changes", "a (111) superlattice of perovskite SrTiO₃ and LaScO₃, stress-free: the number of planes of each changes"], "method": "Plane-wave PAW DFT in VASP 6.6.1 (a patched build, r10), at 0 K and without spin, in a neutral periodic cell, Sr₆La₂Ti₆Sc₂O₂₄. It has a cutoff of 600 eV, mostly the GW potentials, a correction for Pulay stress, and 8 k-points, moved a quarter of a step off Γ. The learned potential PET-MAD searched for distortions from 34 shaken starts, and PBEsol relaxed its lowest 3 minima and went on from the lowest. Each functional relaxed the atoms and the lattice itself, and went on downhill wherever a vibration at Γ was unstable, alone or with a strain, whose stiffness was taken from the learned potential. So only distortions with this cell's period were tried. Force constants are by central differences: along all 117 directions in PBEsol, and along the soft and polar ones (25 in r²SCAN+rVV10 and 21 in the LDA) in the others, with PBEsol's between the rest. Optical permittivities and Born charges are by perturbation theory, which VASP doesn't have for meta-GGAs. So each permittivity that is labelled r²SCAN+rVV10 has that functional's structure and forces, but PBEsol's optical part and Born charges on that structure. For fields of 1 MV/cm, the atoms are relaxed at fixed strain under the field's forces on their zero-field Born charges, with the symmetry that the field leaves. Gaps are on a finer mesh through Γ. A hybrid's is for the r²SCAN+rVV10 structure, as PBEsol's gap there plus the hybrid's change from it on a coarse mesh. The dielectric-dependent hybrid is PBE0 with its share of exact exchange set to 1 over PBEsol's mean optical permittivity there.", "definitions": "Permittivities are relative and at fixed strain, for one domain with classical ions at 0 K, and have no part from moving walls, hopping defects or carriers. a, b and c are the conventional axes of the ideal perovskite structure, as this cell deforms them. Where it shears them, values along a, b and c are along the three perpendicular directions that lie nearest to them. A mean is a third of the trace. A numerical range is for every force constant being 0.1 eV/Å² stiffer or softer, and a permittivity is given as over a value where a direction that carries a dipole is too flat to resolve. The permittivity between two fields is the change in electric displacement over the change in field, each applied to the relaxed cell. An axis's soft mode is the lowest transverse vibration that gives at least a tenth of the ions' permittivity along it, or else the one that gives most. Where several give about a tenth, a slight change in the forces can change which that is. A negative frequency is an imaginary one. A polar distortion is one that allows a polarisation which the ions on their ideal sites wouldn't, and may be only a dopant's off-centring. Shifts are from the nearest ideal sites, less the anions' mean shift. Their polarisation has no part from the electrons, and includes that of the atoms that move around a dopant or vacancy, which isn't ferroelectricity. Space groups hold within 0.012 Å, and coordinations are Hoppe's effective ones. A cell's framework is the bonds of the cations on Ti's sites, up to 1.3 times each one's mean length. The cell counts as its phase while it keeps most of the ideal framework's bonds, gains few others, and keeps roughly its shape, so it may be tilted, distorted, or rebuilt around a dopant.", "known_errors": ["Against measurements, where the first method is judged by marks that were set beforehand. In these checks alone, a cell with any polar distortion counts as having a 1/ε of 0, since none of the measured crystals is ferroelectric.", "1/ε of titanates and KTaO₃ at room temperature, in r²SCAN+rVV10, PBEsol and the LDA: 5 values are off by a mean 46%, 61% and 32%, or with signs −43%, −61% and −12% (mark 20%). That misses. Scored again afterwards, with each polar cell's own permittivity: 5 values are off by a mean 36%, 42% and 32%, or with signs −33%, −41% and −12%.", "1/ε of rutile, titanates and BaZrO₃ under 50 K, in r²SCAN+rVV10, PBEsol and the LDA: 6 values are off by a mean 32%, 49% and 31%, or with signs −27%, −49% and −2.7% (mark 20%). That misses.", "1/ε between undoped oxides or their axes, in r²SCAN+rVV10, PBEsol and the LDA: 20 changes are off by 23%, 24% and 26% of their mean size (mark 50%); the sign is right in 20, 20 and 20 of 20 (mark 80%). That passes. Scored again afterwards, with each polar cell's own permittivity: 20 changes are off by 24%, 26% and 26% of their mean size; the sign is right in 20, 19 and 20 of 20.", "Whether a crystal, alloy or strained film is ferroelectric when cold, in r²SCAN+rVV10, PBEsol and the LDA: it's right in 17, 15 and 17 of 19 (mark 80%). That passes.", "SrTiO₃'s permittivity between ±1 MV/cm at room temperature, from a fit that is probably extrapolated, and which of two directions in rutile a field lowers more, in r²SCAN+rVV10, PBEsol and the LDA: 1 value is off by 39%, 54% and 17%, or with signs 39%, 54% and 17% (mark 30%); the sign is right in 1, 1 and 1 of 1 (mark 100%). That misses.", "Undoped oxides' soft modes at room temperature, in r²SCAN+rVV10, PBEsol and the LDA: 11 values are off by a mean 17%, 27% and 15%, or with signs −14%, −27% and −9% (mark 15%). That misses.", "Undoped oxides' lattice constants at room temperature, in r²SCAN+rVV10, PBEsol and the LDA: 12 values are off by a mean 0.2%, 0.3% and 1.2%, or with signs −0.2%, −0.3% and −1.2% (mark 0.5%). That passes.", "Undoped oxides' optical permittivity, which for the first method is PBEsol's on its structure, in r²SCAN+rVV10, PBEsol and the LDA: 7 values are off by a mean 15%, 16% and 15%, or with signs 15%, 16% and 15% (mark 10%). That misses.", "Undoped oxides' gaps, mostly optical ones, in HSE06, the dielectric-dependent hybrid, r²SCAN+rVV10, PBEsol and the LDA: 18 values are off by a mean 8%, 6%, 29%, 42% and 40%, or with signs −2.6%, 3.0%, −29%, −42% and −40% (mark 10%); 11 changes are off by 38%, 20%, 38%, 48% and 43% of their mean size (mark 50%); the sign is right in 10, 11, 10, 9 and 10 of 11 (mark 80%). That passes.", "No superlattice has a check against measurements.", "Undoped SrTiO₃ is slightly ferroelectric here in r²SCAN+rVV10 and PBEsol, but not in the LDA, so a change that undoes this can raise its permittivity. The real crystal isn't polar even when cold, because of its ions' quantum motion, which is left out here.", "A ferroelectric cell's permittivity is that of one frozen domain. So a dopant or strain that makes it more polar can lower it here, and yet raise it at room temperature, by bringing the Curie point nearer. No such permittivity has a check against measurements.", "A finer k-mesh moved a soft mode's force constant by up to 0.1 eV/Å² in rutile, anatase and SrTiO₃, which is about 3% of a permittivity of 100, and 30% of one of 1,000. Equivalent axes can differ by as much. Four cases were repeated whole on finer meshes, which moved their gaps by under 1%.", "In the first 63 repeats in Quantum ESPRESSO, with other potentials, PBEsol's 1/ε differed by a median 3%. Soft crystals differed more: KTaO₃'s permittivity was about 330 here and 2,500 there, and BaO's 109 and 75.", "The learned potential slightly favours polar forms. Of the first 135 cells that were searched again from another seed, two ended lower, by 1 and 4 meV per formula unit. "], "doubts": ["Some of these results are doubtful; see the notes after them."], "static_permittivity_normal_to_the_layers": {"r²SCAN+rVV10": 92.5, "PBEsol": 89.7, "LDA": 78.9}, "static_permittivity_along_a_b_c": {"r²SCAN+rVV10": [91.8, 75.4, 79.7], "PBEsol": [93.2, 83.0, 88.7], "LDA": [78.5, 71.7, 75.1]}, "mean_static_permittivity": {"r²SCAN+rVV10": 82.3, "PBEsol": 88.3, "LDA": 75.1}, "principal_static_permittivities": {"r²SCAN+rVV10": [70.9, 78.5, 97.5], "PBEsol": [78.4, 89.0, 97.6], "LDA": [66.3, 75.3, 83.6]}, "optical_permittivity_along_a_b_c": {"PBEsol on the r²SCAN+rVV10 structure": [5.76, 5.74, 5.72], "PBEsol": [5.76, 5.72, 5.71], "LDA": [5.81, 5.77, 5.77]}, "normal to the layers": {"static_permittivity's_numerical_range": {"r²SCAN+rVV10": [77.5, "no upper bound"], "PBEsol": [83.3, 100], "LDA": [75.1, 83.9]}, "permittivity_between_fields_of_±1_MV_per_cm": {"r²SCAN+rVV10": 92.2, "PBEsol": 93.9, "LDA": 79.6}, "polarisation_gained_in_each_field_uC_per_cm2": {"r²SCAN+rVV10": [8.24, 7.91], "PBEsol": [8.69, 7.76], "LDA": [7.31, 6.62]}, "energy_stored_in_each_field_J_per_cm3": {"r²SCAN+rVV10": [4.2, 3.61], "PBEsol": [4.49, 3.9], "LDA": [3.72, 3.26]}}, "soft_mode_along_a_b_c_per_cm": {"r²SCAN+rVV10": [21, 176, 151], "PBEsol": [141, 170, 144], "LDA": [142, 142, 152]}, "its_share_of_the_ions'_permittivity": {"r²SCAN+rVV10": [0.12, 0.18, 0.29], "PBEsol": [0.11, 0.16, 0.24], "LDA": [0.11, 0.1, 0.3]}, "the_cell's_lowest_and_highest_optical_vibration_per_cm": {"PBEsol": [48, 800]}, "gap_eV": {"r²SCAN+rVV10": 2.98, "PBEsol": 2.61, "LDA": 2.58, "HSE06": 4.14, "dielectric-dependent hybrid": 4.17}, "dielectric-dependent_hybrid's_share_of_exact_exchange": 0.174, "space_group": {"r²SCAN+rVV10": "P1, with a polar distortion", "PBEsol": "P1, with a polar distortion", "LDA": "P1, with a polar distortion"}, "a_b_c_A": {"r²SCAN+rVV10": [3.938, 3.944, 3.923], "PBEsol": [3.93, 3.932, 3.917], "LDA": [3.894, 3.896, 3.88]}, "angles_deg": {"r²SCAN+rVV10": [90.0, 90.1, 90.3], "PBEsol": [90.0, 90.1, 90.2], "LDA": [90.0, 90.1, 90.3]}, "volume_per_formula_unit_A3": {"r²SCAN+rVV10": 60.92, "PBEsol": 60.53, "LDA": 58.87}, "mean_polar_shift_of_Ti_along_a_b_c_A": {"r²SCAN+rVV10": [-0.038, -0.037, -0.041], "PBEsol": [-0.038, -0.037, -0.041], "LDA": [-0.028, -0.028, -0.03]}, "polarisation_of_the_ions'_shifts_by_formal_charges_uC_per_cm2": {"r²SCAN+rVV10": 8.8, "PBEsol": 8.8, "LDA": 6.3}, "mean_angle_at_the_anions_that_join_octahedra_deg": {"r²SCAN+rVV10": 164.2, "PBEsol": 162.5, "LDA": 162.4}, "what_explains_them_in_r²SCAN+rVV10": {"by_element": {"Sr": {"mean_bond_A": 2.721, "shortest_bond_A": 2.504, "coordination": 10.4, "largest_shift_A": 0.1, "mean_PBEsol_born_charge_along_a_b_c_e": [2.55, 2.57, 2.49]}, "La": {"mean_bond_A": 2.611, "shortest_bond_A": 2.419, "coordination": 8.6, "largest_shift_A": 0.14, "mean_PBEsol_born_charge_along_a_b_c_e": [4.3, 4.32, 4.15]}, "Ti": {"mean_bond_A": 1.953, "shortest_bond_A": 1.88, "coordination": 5.8, "largest_shift_A": 0.09, "mean_PBEsol_born_charge_along_a_b_c_e": [6.52, 6.4, 6.46]}, "Sc": {"mean_bond_A": 2.064, "shortest_bond_A": 2.051, "coordination": 6.0, "largest_shift_A": 0.01, "mean_PBEsol_born_charge_along_a_b_c_e": [4.85, 4.93, 4.9]}, "O": {"largest_shift_A": 0.42, "mean_PBEsol_born_charge_along_a_b_c_e": [-3.03, -3.01, -2.99]}}, "framework's_bonds": {"ideal": 48, "lost": 0, "new": 0}, "valence_edge": {"over_the_mean_potential_at_the_oxygen_cores_eV": 121.92, "elements'_shares": {"O": 0.96}}, "conduction_edge": {"over_the_mean_potential_at_the_oxygen_cores_eV": 124.9, "elements'_shares": {"Ti": 0.85, "O": 0.06, "Sc": 0.05}}}, "changes": {"from": "perovskite SrTiO₃, stress-free", "1000 over the mean static permittivity": {"r²SCAN+rVV10": 10.6, "PBEsol": 8.2, "LDA": 11.8, "methods_agree_on_the_sign": "yes"}, "the gap, in eV": {"r²SCAN+rVV10": 0.6, "PBEsol": 0.49, "LDA": 0.6, "HSE06": 0.65, "dielectric-dependent hybrid": 0.75, "methods_agree_on_the_sign": "yes"}}, "r²SCAN+rVV10_structure": {"cell_A": [[3.949, -3.955, -0.003], [3.918, 3.929, 7.84], [-3.935, -3.936, 7.851]], "fractional_positions": {"Sr": "0.5046 0.9978 0.5034; 0.4979 0.2547 0.7473; 0.0034 0.0032 0.9960; 0.9976 0.2483 0.2524; 0.9999 0.4968 0.4991; 0.5003 0.4916 0.0045", "La": "0.9944 0.7376 0.7576; 0.4948 0.7448 0.2486", "Ti": "0.0050 0.1214 0.6252; 0.9992 0.3671 0.8775; 0.5019 0.1208 0.1263; 0.4998 0.3674 0.3777; 0.4981 0.6217 0.6254; 0.9968 0.6206 0.1267", "Sc": "0.4994 0.8763 0.8740; 0.9999 0.8758 0.3749", "O": "0.0561 0.0099 0.5001; 0.2470 0.0236 0.7573; 0.9530 0.2534 0.7511; 0.7691 0.9841 0.7320; 0.5556 0.0049 0.0047; 0.2482 0.9941 0.2223; 0.7265 0.0118 0.2666; 0.4531 0.2538 0.2503; 0.2494 0.2691 0.5085; 0.7458 0.2420 0.4902; 0.5478 0.5045 0.4964; 0.2335 0.4972 0.7303; 0.7391 0.5095 0.7692; 0.4272 0.7471 0.7445; 0.2597 0.2494 0.9818; 0.0477 0.5054 0.9949; 0.2545 0.5171 0.2612; 0.9276 0.7430 0.2487; 0.2831 0.7412 0.4738; 0.7629 0.2606 0.0159; 0.7487 0.4874 0.2384; 0.7652 0.7532 0.5354; 0.2448 0.7617 0.0249; 0.7613 0.7302 0.9847"}}, "notes_on_the_results": {"doubts": ["In r²SCAN+rVV10 a vibration that carries a dipole is so soft that the static permittivity normal to the layers is uncertain by more than 20%.", "In r²SCAN+rVV10, PBEsol and the LDA the cell is polar, so its permittivity may be a frozen ferroelectric's, and far from that at room temperature.", "In r²SCAN+rVV10 a vibration is so flat that the space group, and the directions of any tilts or polarisation, aren't settled."]}, "run_times": ["a search with the learned potential PET-MAD, 3 runs (20 to 40 atoms): 70 to 362 s each on 16 vCPUs (AMD EPYC).", "PBEsol relaxation in VASP, 4 runs (40 atoms): 193 to 755 s each on 32 vCPUs (AMD EPYC, Intel Xeon).", "PBEsol forces on displaced atoms in VASP, 13 runs (40 atoms): 1,315 to 2,669 s each on 32 vCPUs (AMD EPYC, Intel Xeon).", "r²SCAN+rVV10 relaxation in VASP, 3 runs (40 atoms): 916 to 1,367 s each on 32 vCPUs (AMD EPYC, Intel Xeon).", "PBEsol permittivity and Born charges by perturbation theory in VASP, 2 runs (40 atoms): 2,103 to 2,270 s each on 32 vCPUs (AMD EPYC).", "r²SCAN+rVV10 forces on displaced atoms in VASP, 10 runs (40 atoms): 1,139 to 1,710 s each on 32 vCPUs (AMD EPYC, Intel Xeon).", "r²SCAN+rVV10 relaxation under constant forces in VASP, 5 runs (40 atoms): 576 to 1,730 s each on 32 vCPUs (AMD EPYC, Intel Xeon).", "r²SCAN+rVV10 levels on a fine mesh in VASP (40 atoms): 1,271 s on 32 vCPUs (AMD EPYC).", "PBEsol relaxation under constant forces in VASP, 2 runs (40 atoms): 554 to 762 s each on 32 vCPUs (AMD EPYC).", "PBEsol levels on a fine mesh in VASP, 2 runs (40 atoms): 593 to 644 s each on 32 vCPUs (Intel Xeon).", "LDA relaxation in VASP (40 atoms): 524 s on 32 vCPUs (AMD EPYC).", "LDA forces on displaced atoms in VASP, 4 runs (40 atoms): 333 to 1,690 s each on 32 vCPUs (AMD EPYC).", "LDA permittivity and Born charges by perturbation theory in VASP (40 atoms): 1,487 s on 32 vCPUs (AMD EPYC).", "LDA relaxation under constant forces in VASP, 2 runs (40 atoms): 555 to 639 s each on 32 vCPUs (AMD EPYC).", "LDA levels on a fine mesh in VASP (40 atoms): 800 s on 32 vCPUs (AMD EPYC).", "HSE06 single point in VASP, 3 runs (20 to 40 atoms): 371 to 1,137 s each on 32 vCPUs (AMD EPYC).", "dielectric-dependent hybrid single point in VASP (40 atoms): 1,034 s on 32 vCPUs (AMD EPYC).", "PBEsol relaxation in VASP, 4 runs (20 atoms): 125 to 726 s each on 16 vCPUs (AMD EPYC).", "PBEsol forces on displaced atoms in VASP, 4 runs (20 atoms): 819 to 1,289 s each on 16 vCPUs (AMD EPYC).", "r²SCAN+rVV10 relaxation in VASP, 3 runs (20 atoms): 293 to 1,237 s each on 16 vCPUs (AMD EPYC, Intel Xeon).", "PBEsol permittivity and Born charges by perturbation theory in VASP, 2 runs (20 atoms): 1,308 to 2,696 s each on 16 vCPUs (AMD EPYC).", "r²SCAN+rVV10 forces on displaced atoms in VASP, 5 runs (20 atoms): 593 to 1,093 s each on 16 vCPUs (AMD EPYC, Intel Xeon).", "LDA relaxation in VASP, 2 runs (20 atoms): 294 to 856 s each on 16 vCPUs (AMD EPYC).", "LDA forces on displaced atoms in VASP, 3 runs (20 atoms): 135 to 513 s each on 16 vCPUs (AMD EPYC).", "PBEsol levels on a fine mesh in VASP, 2 runs (20 atoms): 169 to 176 s each on 16 vCPUs (AMD EPYC)."]}